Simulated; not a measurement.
{"formula": "Pd4Ag2Au5", "space_group": "P-1", "property": "electric field gradients and quadrupole couplings", "method": {"name": "r²SCAN", "program": "dft", "known_error": "These runs use's own PAW data, which differ from the ground state's."}, "notes": ["The gradients are for atoms at rest. Vzz is the tensor's principal value of largest size. A coupling is the size of eQVzz/h, for the isotope's tabulated quadrupole moment Q (Stone, IAEA, INDC(NDS)-0833, 2021). A site's number counts its element's sites in the structure's order.", "Spin–orbit coupling is left out, which can move the gradients at and beside Au. In our tests it moved some heavy elements' by next to nothing, and Bi's in Bi₂Se₃ by over half."], "caution": "Some of these results are doubtful; see the notes after them.", "values": {"sites": {"Pd1": {"Vzz_1e21_V_per_m2": null}, "Pd2": {"Vzz_1e21_V_per_m2": null}, "Ag": {"Vzz_1e21_V_per_m2": 1.14, "asymmetry": 0.66}, "Au1": {"Vzz_1e21_V_per_m2": 3.82, "asymmetry": 0.36, "Vzz_axis": "at 18° to its shortest bond (to Ag)", "isotope": "197Au", "quadrupole_coupling_size_MHz": 50.5, "highest_NQR_line_MHz": 25.8}, "Au2": {"Vzz_1e21_V_per_m2": 2.34, "asymmetry": 0.44, "Vzz_axis": "at 14° to its shortest bond (to Pd)", "isotope": "197Au", "quadrupole_coupling_size_MHz": 31.0, "highest_NQR_line_MHz": 16.0}, "Au3": {"Vzz_1e21_V_per_m2": -4.15, "asymmetry": 0.38, "Vzz_axis": "at 28° to its shortest bond (to Pd)", "isotope": "197Au", "quadrupole_coupling_size_MHz": 54.9, "highest_NQR_line_MHz": 28.1}}}, "structure": {"cell": {"a": 4.938, "b": 4.967, "c": 7.527, "alpha": 89.65, "beta": 83.8, "gamma": 80.27}, "sites": [["Pd", "2i", 0.1845, 0.6352, 0.2717], ["Pd", "2i", 0.4563, 0.0904, 0.1826], ["Ag", "2i", 0.0869, 0.8176, 0.6369], ["Au", "1a", 0, 0, 0], ["Au", "2i", 0.276, 0.4496, 0.9097], ["Au", "2i", 0.3628, 0.272, 0.5456]], "relaxed_in": "r²SCAN", "starting_structure": "a calculated one from the Alexandria database"}, "ground_state": {"method": "r²SCAN", "program": "dft", "energy_above_hull_meV_per_atom": 3, "magnetic_order": "none"}, "notes_on_the_results": {"notes": ["In 10²¹ V/m², Vzz comes out as −0.32 (asymmetry 0.39) at Pd1 and −0.42 (asymmetry 0.88) at Pd2. That isn't given as a value, since it changes much with the k-points.", "At Au1, a coarser mesh of k-points changes the gradient by 7%.", "At Au2, a coarser mesh of k-points changes the gradient by 10%.", "At Au3, a coarser mesh of k-points changes the gradient by 7%.", "By Löwdin's projections in the DFT code, Au1's d orbitals hold 9.76 electrons, and dxy + dx²−y² − (dxz + dyz)/2 − dz² is 0.00, with z along the axis of Vzz; Au2's d orbitals hold 9.75 electrons, and dxy + dx²−y² − (dxz + dyz)/2 − dz² is −0.01, with z along the axis of Vzz; Au3's d orbitals hold 9.77 electrons, and dxy + dx²−y² − (dxz + dyz)/2 − dz² is +0.01, with z along the axis of Vzz. These counts move charge from anions to cations, so they compare only between sites with like neighbours, and to about 0.03 electron. A positive imbalance makes Vzz more positive, but uneven p orbitals, which aren't counted, often outweigh it.", "The gradient at Au1, Au2 and Au3 is less sure than the known error says. Those of linear gold(I) were 11 to 38% too small, and those of square-planar gold(III) up to 1.9 mm/s off, most of all where the measured one is near zero.", "At Ag, a coarser mesh of k-points may change the gradient by up to a quarter, or by 0.04 × 10²¹ V/m² where it is small.", "Where the asymmetry is near 1, Vzz's sign and axis say little."]}, "run_times": {"this_property": ["r²SCAN single point with electric field gradients (11 atoms, 1,080 k-points): 42 s on 16 vCPUs (Intel Xeon).", "r²SCAN single point with electric field gradients on a coarser k-mesh as a check (11 atoms, 540 k-points): 34 s on 16 vCPUs (Intel Xeon).", "r²SCAN single point (11 atoms, 540 k-points): 45 s on 16 vCPUs (AMD EPYC).", "Together these used 32 vCPU-minutes."]}}